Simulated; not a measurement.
{"formula": "Ba4SnBi4", "space_group": "P4_2/nmc", "property": "electric field gradients and quadrupole couplings", "method": {"name": "r²SCAN+rVV10", "program": "dft", "known_error": "In our tests on 74 crystals, 83 quadrupole couplings of various elements lay typically 10% from the measured ones, and within 25% four times in five, though small ones can be far off."}, "notes": ["The gradients are for atoms at rest. Vzz is the tensor's principal value of largest size. A coupling is the size of eQVzz/h, for the isotope's tabulated quadrupole moment Q (Stone, IAEA, INDC(NDS)-0833, 2021, and for Bi arXiv:2503.19488). The gradients are calculated with harder PAW data than usual, which can change the gradients at elements other than Bi by about a tenth.", "Spin–orbit coupling is left out, which can move the gradients at and beside Sn and Bi. In our tests it moved some heavy elements' by next to nothing, and Bi's in Bi₂Se₃ by over half."], "caution": "Some of these results are doubtful; see the notes after them.", "structure": {"origin_choice": 2, "cell": {"a": 10.207, "c": 7.41}, "sites": [["Ba", "8g", 0.25, 0.0133, 0.5548], ["Sn", "2a", 0.75, 0.25, 0.75], ["Bi", "8g", 0.25, 0.5106, 0.0348]], "relaxed_in": "r²SCAN+rVV10", "starting_structure": "a calculated one from the Alexandria database"}, "values": {"sites": {"Ba": {"Vzz_1e21_V_per_m2": -3.46, "asymmetry": 0.55, "isotope": "137Ba", "quadrupole_coupling_size_MHz": 19.8, "highest_NQR_line_MHz": 10.4}, "Sn": {"Vzz_1e21_V_per_m2": -0.1, "asymmetry": 0.0}, "Bi": {"Vzz_1e21_V_per_m2": 87.8, "asymmetry": 0.23, "Vzz_axis": "towards a neighbouring Sn", "isotope": "209Bi", "quadrupole_coupling_size_MHz": 896, "highest_NQR_line_MHz": 149}}}, "ground_state": {"method": "r²SCAN+rVV10", "program": "dft", "energy_above_hull_meV_per_atom": 41, "magnetic_order": "none"}, "notes_on_the_results": {"notes": ["By Löwdin's projections, Bi's p orbital along the axis of Vzz holds 0.96 electrons, and the two across it 1.42 each on average. These counts move charge from anions to cations, so they compare only between sites with like neighbours, and to about 0.03 electron. In our tests such counts followed large changes of a gradient, but not always those of about 10%.", "At Ba and Sn, a coarser mesh of k-points may change the gradient by up to a quarter, or by 0.04 × 10²¹ V/m² where it is small.", "The remaining notes are on the crystal's structure and ground state.", "The ground state's bands, in r²SCAN+rVV10, touch or overlap only slightly, and that functional can close a real gap.", "Spin–orbit coupling takes the ground state's density of states at the Fermi level from 0.08 to 0.13 per eV per atom."]}, "run_times": {"this_property": ["r²SCAN+rVV10 single point with electric field gradients, 2 runs (18 atoms, 800 eV cutoff): 43 s (175 k-points) and 76 s (250 k-points) on 16 vCPUs.", "r²SCAN+rVV10 single point (18 atoms, 175 k-points): 26 s on 16 vCPUs (AMD EPYC).", "Together these used 39 vCPU-minutes."]}}